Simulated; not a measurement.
{"formula": "CaLa3Ge2", "space_group": "Pmc2_1", "property": "magnetic ground state among collinear orders", "method": {"name": "r²SCAN", "program": "dft", "known_error": "On metals with no moment on V to Ni or in an f shell in our tests, it told rightly whether a magnet has a net moment or is an antiferromagnet in 4 of 7, gave moments to 7 of 18 that have no magnetic order, and made weak magnets' moments several times too large. Its competing phases and elements may have used any of our builds. Put on one zero, their energies agreed within 0.13 meV per atom in nine of ten, but about one magnetic run in fifty ended in another state."}, "notes": ["The moments are spins alone, and a site's is that within a sphere whose radius is about 0.4 of its atom's shortest bond.", "A label such as La1 counts that element's sites, in the structure's order.", "The polarisation is averaged over about 0.1 eV.", "r²SCAN can give a metal moments that are too large, or that the real one lacks, and can choose the wrong order."], "caution": "Some of these results are doubtful; see the notes after them.", "values": {"magnetic_order": "ferromagnetic", "kind_of_order_is_decided_in_this_method": false, "net_moment_μB_per_formula_unit": 2.86, "magnetisation_T": 0.18, "site_moments_μB": {"Ca": 0.11, "La1": 0.43, "La2": 0.32, "La3": 0.35, "Ge1": -0.04}, "spin_polarisation_at_fermi_level_percent": 73, "list_of_orders": [{"order": "parallel spins", "energy_meV_per_magnetic_atom": 0}, {"order": "spins opposed in none of the La1–La3 pairs at 3.53 Å, all of the La2–La2 pairs at 5.20 Å, none of the La1–La1 pairs at 5.31 Å and none of the La1–La2 pairs at 5.77 Å", "energy_meV_per_magnetic_atom": 2.1}, {"order": "spins opposed in none of the La2–La2 pairs at 5.20 Å, all of the La1–La1 pairs at 5.31 Å and all of the La1–La2 pairs at 5.77 Å (0.3 μB on only 2/3 of the La)", "energy_meV_per_magnetic_atom": 16.0}]}, "structure": {"cell": {"a": 4.739, "b": 9.801, "c": 7.762}, "sites": [["Ca", "2a", 0, 0.0762, 0], ["La", "2a", 0, 0.3148, 0.3894], ["La", "2b", 0.5, 0.1765, 0.6748], ["La", "2b", 0.5, 0.4255, 0.0825], ["Ge", "2a", 0, 0.3686, 0.8067], ["Ge", "2b", 0.5, 0.1267, 0.2672]], "relaxed_in": "r²SCAN", "starting_structure": "a calculated one from the Alexandria database"}, "ground_state": {"method": "r²SCAN", "program": "dft", "energy_above_hull_meV_per_atom": 78}, "notes_on_the_results": {"notes": ["By their coarse meshes of k-points, the list's energies can be several meV off.", "The magnetic order is undecided, since the lowest states are too close to rank with confidence. One of them has opposed spins and no net moment, and the values are for another.", "This is the lowest state found from 44 collinear starts. The list's distances and energies, per La, are from rougher runs with fewer k-points, on the structure relaxed from parallel spins. With the two compared states relaxed and with the full k-points, the best other state lies 0.6 meV per La higher. The list leaves out further states, from +25 up."]}}